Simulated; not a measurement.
{"formula": "CuMnIn2Se4", "space_group": "I-42m", "property": "relaxed structure and formation energy", "method": {"name": "r²SCAN+rVV10", "program": "dft"}, "notes": ["A learned potential took the relaxation's first steps, and DFT finished it. No distortion of lower symmetry was looked for, except any that an order of spins or orbitals brings, so the crystal may be unstable against one.", "The hull is built from a list of measured and predicted phases of these elements, in the same method. Most of those were relaxed by a learned potential and then loosely by DFT, which in a few left the potential's cell as it was.", "In our tests the cohesive energies of 22 transition metals missed by 0.4 eV per atom on average, and a compound carries its elements' errors in proportion.", "The states at the Fermi level are averaged over about 0.1 eV.", "Our list of phases has no other structure of this formula, so none was compared.", "Without a U, r²SCAN+rVV10 can turn an insulating sulfide or selenide with moments into a metal, as r²SCAN did GaV₄S₈ in our tests, though most such metals had no gap in HSE06 either.", "r²SCAN+rVV10 can give a metal moments that are too large, or that the real one lacks, and can choose the wrong order."], "values": {"formation_energy_eV_per_atom": -0.544, "energy_above_hull_meV_per_atom": 120, "cohesive_energy_eV_per_atom": 3.51, "band_gap_eV": 0.0, "states_at_fermi_level_per_eV_per_atom": 0.43, "unenhanced_sommerfeld_coefficient_mJ_per_K2_per_mol_of_atoms": 1.01, "density_g_per_cm3": 5.27, "volume_Å3_per_atom": 26.13, "magnetic_order": "ferromagnetic", "kind_of_order_is_decided_in_this_method": true, "net_moment_μB_per_formula_unit": 4.46, "dimensions_of_bonding": 3, "is_polar": false, "nearest_neighbours_Å": {"Cu–Se": 2.43, "Mn–Se": 2.53, "In–Se": 2.67}, "neighbours": {"Cu": "4 Se at 2.43 Å [CuSe₄ tetrahedron, angles 106 to 116°]", "Mn": "4 Se at 2.53 Å [MnSe₄ tetrahedron, angles 105 to 119°]", "In": "4 Se at 2.67 Å [InSe₄ tetrahedron, angles 105 to 112°]", "Se": "1 Cu at 2.43 Å, 1 Mn at 2.53 Å and 2 In at 2.67 Å"}, "lowest_mixture_of_other_formulas": [{"formula": "CuInSe2", "space_group": "I-42d", "share_of_atoms": 0.5, "formation_energy_eV_per_atom": -0.537, "structure_is_from": "the Materials Project"}, {"formula": "InSe", "space_group": "R3m", "share_of_atoms": 0.25, "formation_energy_eV_per_atom": -0.654, "structure_is_from": "the Materials Project"}, {"formula": "MnSe", "space_group": "P6_3/mmc", "share_of_atoms": 0.25, "formation_energy_eV_per_atom": -0.93, "structure_is_from": "the Materials Project"}], "energy_above_that_mixture_meV_per_atom": 120}, "structure": {"cell": {"a": 5.998, "c": 11.625}, "sites": [["Cu", "2a", 0, 0, 0], ["Mn", "2b", 0, 0, 0.5], ["In", "4d", 0, 0.5, 0.25], ["Se", "8i", 0.2433, 0.2433, 0.1102]], "relaxed_in": "r²SCAN+rVV10", "before_relaxation": {"source": "a calculated one from the Alexandria database", "space_group": "I-42m", "cell": {"a": 6.051, "c": 11.838}, "sites": [["Cu", "2a", 0, 0, 0], ["Mn", "2b", 0, 0, 0.5], ["In", "4d", 0, 0.5, 0.25], ["Se", "8i", 0.2457, 0.2457, 0.1088]]}}, "notes_on_the_results": {"notes": ["Through its 4 Se, Cu shares corners with 4 Mn and 8 In. Through its 4 Se, Mn shares corners with 4 Cu and 8 In. Through its 4 Se, In shares corners with 4 Cu, 4 Mn and 4 In (In–Se–In 105°).", "The formation energy is relative to fcc Cu, antiferromagnetic δ-Mn (lower in r²SCAN+rVV10 than its usual form), fcc In and trigonal Se."], "on_the_method": {"known_error": "On compounds with a large volume per atom in our tests, it missed measured formation enthalpies by 0.06 eV per atom and volumes by 1.7% on average. Its competing phases and elements may have used any of our builds. Put on one zero, their energies agreed within 0.13 meV per atom in nine of ten, but about one magnetic run in fifty ended in another state."}}, "run_times": {"relaxation_and_ground_state": ["The learned potential PET-OMat, first guess at the structure, which DFT may not use (8 atoms): 12 s on 4 vCPUs (AMD EPYC).", "r²SCAN+rVV10 single point, 6 runs (8 atoms, spin-polarised): from 13 s (75 k-points) to 25 s (256 k-points, light settings) on 4 vCPUs (AMD EPYC), summing to 2.0 min.", "r²SCAN+rVV10 single point, 7 runs (spin-polarised): from 15 s (8 atoms, 432 k-points) to 67 s (16 atoms, 300 k-points) on 16 vCPUs (AMD EPYC), summing to 3.6 min.", "r²SCAN+rVV10 relaxation (8 atoms, 200 k-points, spin-polarised, 5 steps): 15 s on 16 vCPUs (AMD EPYC).", "r²SCAN+rVV10 single point (16 atoms, 240 k-points, spin-polarised): 4.3 min on 16 vCPUs (AMD EPYC).", "r²SCAN+rVV10 single point with band energies (8 atoms, 600 k-points, bands at 112 k-points, spin-polarised): 27 s on 16 vCPUs (AMD EPYC).", "Together these used 2.4 vCPU-hours."]}}